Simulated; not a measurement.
{"fragment": "CCHCHC", "formula": "C4H2", "face": "Rh(211)", "about": "Part of a network of reactions for the thermal atomic layer deposition of Rh on itself. The slab was cut from the crystal at rev-vdW-DF2's lattice (a = 3.811 Å), and is 8.4 Å thick, with its lowest 50% of atoms held. It has (111) terraces three atoms wide, between (100) steps. In rev-vdW-DF2's tests of this slab with Cl, CO and an adatom, a finer k-mesh than the energies' moved an energy of adsorption by up to 0.02 eV (1.3%), a wider cell (where the site was the same) by 0.006 eV (0.4%), and more held layers by 0.03 eV (1.7%), where the percentages are of those energies' mean size. The clean slab has no moment in rev-vdW-DF2, but r²SCAN+rVV10 has a magnetic state that is 2 meV an atom lower, which isn't used.", "method": "Plane-wave PAW DFT. rev-vdW-DF2 made the structures and vibrations, from starts that learned potentials proposed, and r²SCAN+rVV10, optB88-vdW and RPBE are single points on those structures. optB88-vdW is close kin to rev-vdW-DF2, so their agreement shows little, and RPBE has no dispersion, so it binds large fragments too weakly. A star marks what is adsorbed. Each fragment is alone in its cell on a clean face, where a film that grows is crowded and rough. Energies are electronic, with no zero-point energy unless they say so. The slab is Rh72, with its lowest 36 atoms held, in a cell of 1.07 nm² by 25 Å, with a dipole correction. Its k-mesh is 2×2 shifted for structures and 3×3 for energies, which are extrapolated from a Gaussian smearing of 0.2 eV. Each energy had a search for lower electronic states. rev-vdW-DF2's also tested for a magnet, and the other methods have spin only where it found one. Free molecules and solids were relaxed in rev-vdW-DF2 too, in cells and meshes of their own, and each method has one cutoff for them and the slab. Atoms count as bonded within 1.22 times the sum of their covalent radii plus 0.1 Å, and hollows of different stacking aren't told apart. Wavenumbers are with the slab held still, so by the reduced mass the stretch of a bond to one of its atoms is too low, by up to about half where that atom is much the lighter.", "search": "The learned potential PET-MAD relaxed 112 starts, which were made by docking it at random sites. It then tried 64 changes to the lowest. Another learned potential relaxed 144 more starts. DFT relaxed 5 of the proposed structures.", "known_errors": ["Against 9 binding energies of H, O and small molecules on Ru, Rh and Ir, derived from measurements, the mean absolute error was 0.33 eV (29% of the mean size) in rev-vdW-DF2, 0.49 (43%) in r²SCAN+rVV10, 0.33 (29%) in optB88-vdW and 0.29 (25%) in RPBE. In rev-vdW-DF2, all of them were too strong. RPBE's error is mostly that of NH₃ and two alkanes, which it binds too weakly or not at all. In rev-vdW-DF2, 7 differences between them of over 0.2 eV (0.61 on average) were 25% off, and 100% had the right sign. So rev-vdW-DF2 missed our pass mark (0.2 eV and 25%, with differences under 50% off and 85% right in sign). Trends between faces are barely tested. No measured case had a halogen, a precursor or a large ligand, or was on Mo or a compound.", "A random 75 early fragments were searched again, about three times as hard and from another seed. In rev-vdW-DF2 that found a state over 0.1 eV lower (3% of a mean formation energy) in 6 of them, by at most 0.8 eV. The larger ones among them had had about 50 to 65 starts on PET-MAD, where later ones have 112."], "first_starts_that_became_something_else_on_PET-MAD": {"CCHCC* + H*": 2, "cyclo[CCCHCH]*": 1}, "formation_energy_eV": {"reaction": "4 CH4(g) → CCHCHC* + 7 H2(g)", "rev-vdW-DF2": 3.69, "r²SCAN+rVV10": 4.01, "optB88-vdW": 3.9, "RPBE": 5.28, "range": "1.59 eV, 38% of their mean size (0.32 eV without RPBE)", "signs": "agree"}, "in_rev-vdW-DF2": {"bonded": "C to 3 Rh (×2); C to 1 Rh (×2)", "bonds_to_the_slab_Å": {"C1–Rh(s)": [1.98, 2.0, 2.04], "C2–Rh(s)": [2.21], "C4–Rh(s)": [2.21], "C6–Rh(s)": [1.98, 2.0, 2.04]}, "own_bonds_Å": {"C1–C2": 1.46, "C2–H3": 1.1, "C2–C4": 1.46, "C4–H5": 1.1, "C4–C6": 1.46}, "bader_charge_e": -0.65, "bader_charges_e": {"C1": -0.32, "C2": -0.08, "H3": 0.07, "C4": -0.08, "H5": 0.07, "C6": -0.32}, "work_function_eV": {"clean": 5.15, "with_it": 4.78}, "d_band_centre_of_the_bonded_atoms_when_clean_eV": -1.83, "largest_move_of_a_slab_atom_Å": 0.17, "wavenumbers_cm-1": "257 302 367 374 429 449 465 528 708 761 841 983 1067 1107 1230 1283 3027 3040", "poses_and_their_eV_above_it_on_the_structures_mesh": [["C to 3 Rh (×2); C to 1 Rh (×2)", 0.0], ["C to 3 Rh; C to 1 Rh (×2); C to 4 Rh", 0.03], ["C to 3 Rh (×2); C to 1 Rh (×2)", 0.25], ["C to 3 Rh; C to 4 Rh", 0.26], ["C to 2 Rh; C to 3 Rh", 0.3]], "structure_Å": "C1 0.00 0.00 0.09; C2 0.03 -0.91 1.23; H3 -0.53 -0.70 2.15; C4 1.15 -1.83 1.23; H5 1.47 -2.33 2.15; C6 2.05 -1.68 0.09; Rh(s) -1.29 0.63 -1.27; Rh(s) 0.85 -1.06 -1.43; Rh(s) 1.15 1.49 -0.58; Rh(s) -0.53 -2.75 0.13; Rh(s) 2.93 -2.81 -1.27; Rh(s) 3.29 -0.25 -0.58"}, "run_times": ["a search for a fragment's poses with the learned potential PET-MAD (78 atoms): 476 s on 16 vCPUs (AMD EPYC).", "relaxations with a learned potential, and not DFT (78 atoms): 22 s on one shared H100.", "rev-vdW-DF2 relaxation of a slab, 6 runs (72 to 78 atoms): 34 to 275 s each on 16 vCPUs (AMD EPYC, Intel Xeon).", "rev-vdW-DF2 single point on a slab, with a search for lower electronic states, 4 runs (72 to 78 atoms): 25 to 617 s each on 16 vCPUs (AMD EPYC, Intel Xeon).", "r²SCAN+rVV10 single point on a slab, with a search for lower electronic states, 2 runs (72 to 78 atoms): 122 to 160 s each on 16 vCPUs (AMD EPYC).", "optB88-vdW single point on a slab, with a search for lower electronic states, 2 runs (72 to 78 atoms): 38 to 75 s each on 16 vCPUs (AMD EPYC, Intel Xeon).", "RPBE single point on a slab, with a search for lower electronic states, 2 runs (72 to 78 atoms): 29 to 65 s each on 16 vCPUs (AMD EPYC).", "rev-vdW-DF2 force constants of an adsorbate by finite differences in the DFT code (78 atoms): 691 s on 16 vCPUs (AMD EPYC)."]}